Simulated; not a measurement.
{"material": "amorphous SiO₂/largely crystalline HfO₂ with an oxide layer of 50% Hg and 50% La", "family": "dipole layers between amorphous silica and largely crystalline hafnia", "design": {"dopant": "La", "codopant": "Hg", "share": 50}, "added_cations_1e14_per_cm2": {"Hg": 3.63, "La": 3.63}, "method": "Learned potentials made this structure. NEP89 quenched the two films, and PET-MAD relaxed them, and then, with every mass set to 25 u, melted the middle of the stack at 5000 K, held it at 3200 K for 4.5 ps, cooled it to 1400 K in 9 ps and then to 100 K, and relaxed it. r²SCAN at 500 eV (PAW, Γ point, dipole correction) then relaxed it for up to 12 steps, towards 0.12 eV/Å. Atoms tagged 0 stayed where the potentials put them, and those tagged 2 moved as one body. The undoped stacks' and crystalline oxides' values were calculated beforehand in the DFT code, with the same PAW files. A threshold shift is the vacuum step of a blank, which is the same stack with a layer of HfO₂, less this stack's.", "check_against_measurements": "This method missed its check: for six elements, differences between mean shifts were 0.32 V off, where 0.25 was allowed and predicting no change gives 0.44. That supports a large change's direction, and not its size. The other quantities are unchecked. No measured shift was compared for Hg.", "limits": "There is no silicon channel, gate metal or fixed charge, and the layer was put at the interface by hand. The potentials have no explicit long-range electrostatics. PET-MAD's energies favour large dipoles more than r²SCAN's do, so it probably exaggerates differences between layers. The slab's free faces can set its gap. The melt's height is fixed by an assumed volume for each oxide, which the added thickness mostly repeats.", "note": "This is one small glass. Its step scatters from glass to glass by 0.6 to 1.2 V, depending on the layer, so only the mean of many is a prediction. A state's shares are as the DFT code divides it among the atoms, and another division would give other shares.", "zero_of_the_shifts": "The blank only adds HfO₂ to HfO₂, which should shift nothing, yet its vacuum step lies 0.26 ± 0.05 V from that of the stack with no layer, for an unknown cause. So the zero of these shifts is unsure by about that much, and those from the blank were mostly more negative than the measured ones.", "left_out_of_the_mean_because": "the gap was under 0.2 eV", "r2SCAN": {"vacuum_step_hafnia_less_silica_eV": -1.671, "slab_gap_eV": 0.018, "highest_filled_state_shares": {"O": 0.94, "Si": 0.0, "Hf": 0.02, "La": 0.03, "Hg": 0.0}, "lowest_empty_state_shares": {"O": 0.94, "Si": 0.0, "Hf": 0.03, "La": 0.02, "Hg": 0.0}, "threshold_shift_V": 0.305, "largest_force_left_eV_per_angstrom": 0.084, "dopants": {"Hg": {"effective_coordination_number": 1.51, "oxygen_bond_angstrom": 2.051, "share_of_its_oxygens_on_Si": 0.83, "share_of_its_oxygens_on_Hf": 0.17}, "La": {"effective_coordination_number": 5.52, "oxygen_bond_angstrom": 2.438, "share_of_its_oxygens_on_Si": 0.55, "share_of_its_oxygens_on_Hf": 0.6}}, "Si_O_Si_bridges": 39, "oxygens_on_one_Si": 18, "O_O_bonds": 0}, "structure_from_the_learned_potentials": {"cell_angstrom": [10.5, 10.5, 29.0], "elements": "O O O O O Si Si O Si Si Si Si O O O O O O Si O O O Si O Si Si O Si Si O O O O O O Si O O O O Si O O O O Si Si Si O O O Si Si Si O O O O O O O Si O O O Si O O Si Si O O Hf O O O Hf Hf O O O O Hf O O Hf O O Hf O Hf O O O Hf O O O O O Hf Hf O O O O O O O Hf O O O O O O O Hf Hf Hf Hf O O O O O Hf O O Hf Hf O O Hf Hf O O Hf Hf O Hf Hf O O La Hg O O Hg O Hg O O La O O La Hg O La O O", "tags": "000111011101001011000011101100111010001100010100101011000010011110001111122112112121112111222211122221122222211211121122211122222212112112111221111111111111111111", "positions_angstrom": [[0.65, 7.372, 8.49], [7.923, 1.244, 8.719], [8.606, 9.774, 5.706], [10.014, 7.373, 16.631], [1.539, 1.08, 11.369], [7.832, 6.754, 9.89], [7.054, 9.508, 6.148], [6.635, 6.846, 10.968], [7.981, 2.828, 9.043], [5.821, 7.225, 12.371], [3.577, 5.791, 7.081], [1.825, 3.642, 15.672], [9.646, 9.429, 8.013], [1.666, 3.479, 5.154], [8.851, 7.991, 9.976], [0.365, 2.667, 7.252], [5.237, 4.509, 17.882], [2.984, 9.556, 10.367], [6.63, 6.561, 6.884], [2.725, 1.775, 6.775], [2.504, 6.864, 6.482], [7.392, 6.573, 8.328], [7.55, 9.778, 13.199], [9.793, 4.214, 12.564], [6.0, 3.542, 11.151], [6.426, 0.661, 8.456], [5.589, 0.505, 9.815], [8.825, 4.238, 11.303], [10.016, 9.482, 6.445], [9.395, 3.806, 5.381], [9.056, 3.025, 10.234], [8.802, 5.528, 10.343], [0.842, 4.922, 15.57], [0.58, 0.2, 6.262], [7.289, 0.02, 11.753], [1.262, 1.297, 7.265], [8.175, 3.65, 7.694], [7.003, 2.709, 5.455], [6.522, 3.344, 9.634], [4.387, 7.806, 11.776], [0.353, 3.848, 6.105], [1.536, 0.612, 8.694], [5.041, 6.431, 7.172], [5.731, 2.129, 11.914], [3.737, 4.37, 6.335], [3.993, 3.439, 17.846], [5.783, 1.675, 5.764], [3.136, 2.977, 5.77], [7.318, 4.079, 11.977], [4.432, 2.27, 5.037], [6.672, 8.394, 13.139], [7.929, 3.869, 6.108], [3.522, 9.2, 11.879], [1.638, 0.003, 10.205], [6.676, 9.743, 7.721], [6.801, 7.912, 5.979], [5.627, 1.62, 7.398], [6.175, 0.134, 5.322], [5.538, 6.086, 13.452], [0.434, 5.36, 6.722], [0.163, 8.031, 6.029], [10.172, 8.511, 9.216], [0.444, 9.378, 10.308], [4.652, 4.402, 11.28], [2.159, 3.109, 14.121], [0.928, 6.899, 6.935], [2.892, 5.455, 8.512], [7.207, 5.324, 5.997], [5.812, 0.58, 11.414], [2.412, 10.27, 16.522], [2.36, 9.211, 12.952], [0.897, 10.266, 15.878], [9.901, 1.49, 16.611], [1.607, 0.142, 21.95], [10.351, 8.248, 23.96], [6.74, 6.825, 20.247], [6.875, 7.934, 18.311], [3.354, 1.559, 22.434], [8.604, 8.843, 19.008], [10.4, 1.127, 20.438], [6.856, 0.189, 23.905], [3.298, 3.758, 16.396], [10.352, 6.808, 22.437], [5.786, 9.705, 18.488], [9.996, 5.268, 18.39], [8.935, 4.505, 19.966], [5.103, 7.922, 22.147], [3.081, 8.809, 16.905], [1.611, 0.278, 19.684], [2.505, 0.611, 17.919], [5.104, 9.395, 23.535], [8.615, 5.394, 21.951], [3.354, 0.19, 23.906], [8.6, 7.92, 22.149], [4.905, 0.469, 19.781], [1.666, 6.56, 18.352], [0.171, 3.834, 20.462], [6.85, 8.248, 23.963], [5.103, 2.673, 22.143], [6.855, 5.438, 23.906], [5.104, 4.145, 23.534], [1.54, 5.122, 19.813], [6.374, 3.232, 15.91], [10.356, 5.439, 23.91], [3.354, 5.44, 23.908], [3.354, 8.25, 23.961], [8.615, 0.142, 21.951], [1.606, 5.392, 21.951], [10.356, 0.188, 23.908], [9.491, 5.332, 16.401], [3.235, 1.462, 20.365], [8.604, 2.671, 22.148], [3.355, 6.384, 20.32], [3.382, 0.419, 15.387], [6.85, 4.135, 19.721], [1.603, 7.92, 22.15], [9.654, 1.485, 14.625], [10.28, 7.592, 18.666], [3.352, 6.81, 22.436], [6.851, 6.809, 22.437], [1.604, 9.395, 23.536], [10.254, 0.353, 18.198], [1.072, 2.5, 16.492], [3.0, 3.906, 19.044], [5.108, 0.146, 21.95], [10.356, 2.998, 23.958], [8.604, 9.394, 23.536], [6.852, 2.999, 23.959], [1.607, 2.671, 22.146], [1.606, 4.144, 23.535], [8.69, 0.605, 19.49], [3.356, 2.998, 23.96], [4.954, 7.024, 18.345], [5.321, 5.526, 19.759], [6.853, 1.561, 22.435], [10.323, 6.561, 20.391], [8.712, 2.664, 19.075], [8.607, 4.144, 23.535], [3.132, 7.925, 18.718], [6.781, 1.168, 20.267], [6.992, 2.932, 17.853], [10.355, 1.557, 22.434], [5.105, 5.395, 21.949], [4.922, 2.051, 18.127], [6.069, 5.907, 15.765], [3.483, 3.817, 12.807], [7.676, 6.139, 17.568], [9.142, 9.438, 13.341], [0.953, 5.575, 12.289], [7.003, 0.298, 14.329], [2.587, 6.176, 10.387], [4.646, 10.349, 12.229], [7.709, 1.034, 17.434], [5.616, 10.424, 16.169], [8.152, 5.332, 14.936], [3.507, 9.451, 19.948], [7.908, 2.946, 14.299], [9.572, 8.506, 15.056], [6.538, 8.27, 16.34], [1.304, 0.664, 13.645], [1.166, 8.856, 19.262], [8.887, 3.337, 16.589]]}, "structure_after_r2SCAN": {"cell_angstrom": [10.5, 10.5, 29.0], "elements": "O O O O O Si Si O Si Si Si Si O O O O O O Si O O O Si O Si Si O Si Si O O O O O O Si O O O O Si O O O O Si Si Si O O O Si Si Si O O O O O O O Si O O O Si O O Si Si O O Hf O O O Hf Hf O O O O Hf O O Hf O O Hf O Hf O O O Hf O O O O O Hf Hf O O O O O O O Hf O O O O O O O Hf Hf Hf Hf O O O O O Hf O O Hf Hf O O Hf Hf O O Hf Hf O Hf Hf O O La Hg O O Hg O Hg O O La O O La Hg O La O O", "tags": "000111011101001011000011101100111010001100010100101011000010011110001111122112112121112111222211122221122222211211121122211122222212112112111221111111111111111111", "positions_angstrom": [[0.65, 7.372, 8.49], [7.923, 1.244, 8.719], [8.606, 9.774, 5.706], [10.42, 7.288, 16.428], [1.633, 1.052, 11.352], [7.887, 6.72, 9.863], [7.054, 9.508, 6.148], [6.677, 6.757, 10.93], [8.019, 2.817, 9.03], [5.824, 7.122, 12.276], [3.577, 5.791, 7.081], [2.035, 3.622, 15.698], [9.646, 9.429, 8.013], [1.666, 3.479, 5.154], [8.871, 7.98, 9.98], [0.365, 2.667, 7.252], [5.828, 4.391, 17.479], [3.023, 9.531, 10.305], [6.63, 6.561, 6.884], [2.725, 1.775, 6.775], [2.504, 6.864, 6.482], [7.392, 6.573, 8.328], [7.651, 9.548, 13.048], [9.854, 4.101, 12.551], [6.107, 3.44, 11.163], [6.426, 0.661, 8.456], [5.569, 0.519, 9.804], [8.903, 4.226, 11.281], [10.016, 9.482, 6.445], [9.395, 3.806, 5.381], [9.105, 3.004, 10.217], [8.884, 5.519, 10.33], [1.039, 4.88, 15.419], [0.58, 0.2, 6.262], [7.287, -0.314, 11.582], [1.262, 1.297, 7.265], [8.175, 3.65, 7.694], [7.003, 2.709, 5.455], [6.569, 3.311, 9.633], [4.454, 7.783, 11.677], [0.353, 3.848, 6.105], [1.536, 0.612, 8.694], [5.041, 6.431, 7.172], [6.031, 1.999, 11.949], [3.737, 4.37, 6.335], [4.506, 3.426, 17.67], [5.783, 1.675, 5.764], [3.136, 2.977, 5.77], [7.39, 4.078, 11.964], [4.432, 2.27, 5.037], [6.72, 8.191, 13.173], [7.929, 3.869, 6.108], [3.57, 9.148, 11.797], [1.677, -0.03, 10.173], [6.676, 9.743, 7.721], [6.801, 7.912, 5.979], [5.627, 1.62, 7.398], [6.175, 0.134, 5.322], [5.454, 5.977, 13.334], [0.434, 5.36, 6.722], [0.163, 8.031, 6.029], [10.183, 8.512, 9.212], [0.471, 9.373, 10.304], [4.698, 4.191, 11.265], [2.341, 2.944, 14.215], [0.928, 6.899, 6.935], [2.892, 5.455, 8.512], [7.207, 5.324, 5.997], [5.882, 0.469, 11.38], [2.714, 10.185, 16.425], [2.408, 9.108, 12.879], [1.118, 10.274, 15.984], [10.176, 1.483, 16.604], [2.034, 0.057, 21.784], [10.778, 8.162, 23.794], [7.091, 6.796, 20.02], [7.177, 7.982, 18.194], [3.781, 1.473, 22.267], [9.015, 8.776, 18.852], [10.782, 0.908, 20.273], [7.282, 0.104, 23.738], [3.547, 3.765, 16.388], [10.779, 6.722, 22.27], [6.141, 9.701, 18.33], [9.87, 5.34, 18.2], [9.402, 4.328, 19.852], [5.529, 7.836, 21.98], [3.339, 8.697, 16.732], [2.068, 0.119, 19.555], [2.975, 0.52, 17.794], [5.53, 9.31, 23.369], [9.041, 5.308, 21.784], [3.78, 0.104, 23.74], [9.027, 7.834, 21.982], [5.276, 0.417, 19.645], [2.014, 6.347, 18.179], [0.76, 3.693, 19.95], [7.276, 8.162, 23.796], [5.53, 2.588, 21.977], [7.282, 5.353, 23.739], [5.53, 4.059, 23.367], [2.121, 5.064, 19.723], [6.629, 2.371, 15.814], [10.783, 5.353, 23.744], [3.78, 5.354, 23.742], [3.781, 8.164, 23.794], [9.041, 0.056, 21.784], [2.033, 5.306, 21.785], [10.782, 0.102, 23.742], [9.61, 5.31, 16.17], [3.617, 1.402, 20.203], [9.031, 2.585, 21.982], [3.802, 6.41, 20.164], [3.558, 0.333, 15.206], [7.31, 4.093, 19.473], [2.03, 7.835, 21.983], [9.934, 1.416, 14.644], [10.631, 7.425, 18.484], [3.779, 6.724, 22.269], [7.278, 6.724, 22.27], [2.031, 9.309, 23.369], [10.817, 0.349, 18.19], [1.271, 2.627, 16.682], [3.843, 4.061, 19.024], [5.535, 0.061, 21.784], [10.782, 2.912, 23.791], [9.031, 9.308, 23.369], [7.279, 2.914, 23.793], [2.033, 2.585, 21.98], [2.033, 4.058, 23.369], [9.023, 0.384, 19.394], [3.783, 2.913, 23.793], [5.309, 6.906, 18.087], [5.717, 5.426, 19.52], [7.28, 1.475, 22.268], [10.81, 6.373, 20.21], [9.165, 2.489, 18.921], [9.034, 4.059, 23.368], [3.468, 7.819, 18.541], [7.197, 1.109, 20.092], [7.413, 2.75, 17.741], [10.782, 1.472, 22.267], [5.532, 5.309, 21.783], [5.301, 2.001, 18.059], [6.209, 6.178, 15.514], [3.602, 3.674, 12.844], [7.994, 6.402, 17.171], [9.24, 9.2, 13.162], [1.112, 5.431, 12.52], [7.227, 0.184, 14.109], [2.53, 5.958, 10.426], [4.661, 10.327, 12.2], [8.247, 0.817, 17.404], [5.875, 10.588, 15.975], [8.2, 5.207, 14.795], [3.886, 9.364, 19.757], [8.081, 2.71, 14.12], [9.809, 8.367, 14.874], [6.869, 8.365, 16.189], [1.496, 0.604, 13.577], [1.547, 8.7, 19.056], [9.012, 3.312, 16.469]]}, "run_times": ["melt and quench of 2 cells with the learned potential PET-MAD, 64 runs (162 atoms): 2,483 to 5,645 s each on 4 vCPUs (AMD EPYC, Intel Xeon).", "r²SCAN relaxation, 117 runs (162 atoms): 129 to 1,489 s each on 16 vCPUs (AMD EPYC, Intel Xeon).", "HSE06 single point, 3 runs (162 atoms): 426 to 849 s each on 16 vCPUs (AMD EPYC, Intel Xeon)."]}